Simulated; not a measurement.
{"kind": "a ferroelectric domain wall in a random alloy", "material": "Al₀.₆₃₀Sc₀.₃₇₀N", "phase": "wurtzite (P6₃mc), whose non-polar parent has flat hexagonal layers. That phase is assumed, and needn't be the stable one, nor switch in practice", "condition": "on its own relaxed lattice", "wall": "180° wall on (21-30), an IDB* with a kink every 2½ cells, whose step moves those kinks", "method": "Plane-wave PAW DFT at 0 K, with no applied field and no zero-point energy, in the DFT code, whose builds are named with the runs below. The main method is r²SCAN+rVV10, on whose forces the structures were relaxed. The periodic cell has 216 sites and two walls, and is 29 Å long. It holds one random arrangement (number 3), with the guests spread evenly over the planes, and its lattice is the single domain's, relaxed in the host's shape. The wall's energy is the mean of four walls, from two cells in which the domains have changed places, so that the alloy's local preference for either domain cancels. One wall was then put at four places, 1.1 Å apart, which climbing elastic bands join. The learned potential PET-MAD proposed starts and steps. It relaxed 6 shaken copies of each single domain, 11 of each place of the wall and several starting paths for each band, and DFT tried the lowest. A copy of a single domain in which a row had reversed wasn't counted, though in a rich alloy one can be lower. The values in r²SCAN, PBEsol, LDA and HSE06 are single points on the main method's structures, stretched as each one's lattice of the pure host is, which tend to agree better than separate relaxations would. In a rich alloy the pure host's stretch leaves the other methods under stress. The DFT code's energies are on a shifted 2×2×1 k-mesh, at a cutoff of 540 eV (510 in HSE06). Its search for lower electronic states was on for each of those points, which were closed shells, without spin. Each step reverses only two columns, so its barrier goes by the few cations in those, and no mean is given.", "numerical_checks": "One arrangement in a small cell is only a sample. Along one series of AlScN the wall's energy strayed from a smooth trend by up to about 20%. Barriers hold only for the cell that is named, since in AlN eight lone defects' effects on one changed by 100% of their mean size, on average, in a cell of twice the area.", "series": ["The 180° wall on (21-30), an IDB* with a kink every 2½ cells, whose step moves those kinks, in AlN alloyed with Sc, in arrangement 3, changing the share of its Al that is replaced", "The 180° wall on (21-30), an IDB* with a kink every 2½ cells, whose step moves those kinks, in AlN with about 38% of its Al replaced, in arrangement 3, changing the guests"], "lab_check": "No measured barrier or binding energy was found, nor any directly measured wall energy, so those are unchecked. The main method met five of six marks on walls' structure and gap, which were set beforehand. At GaN's (10-10) wall one domain's Ga layers lie 7.5 pm along c from the other's N layers, against a measured 8 ± 1 (7% less), and the wall expands by 4.7 pm, against 0 ± 4, which is the miss (1.7% of the planes' spacing; Labat et al., doi:10.1021/acsnano.5b03857). That plane is lower than (11-20), as is seen. The gap there is unchanged within 0.4%, where luminescence suggests a fall of 0.55% (arXiv:1607.04036). That met its mark only barely, so small changes of a gap shouldn't be trusted. In GaN with 31% Sc, the steps between facing columns are 2% larger for the metals, and 15% smaller for N, than those imaged in a film that its authors modelled at that share (arXiv:2312.08645).", "wall_energy_mJ_per_m2": {"r²SCAN+rVV10": 170, "r²SCAN": 163, "PBEsol": 162, "LDA": 169, "HSE06": 160}, "agreement": "The methods agree on the sign of the wall's energy, and span 6% of the largest value.", "frame": "The wall lies in the xy plane, with the domain A above it and B below, and a step moves it upwards, so that B grows. From the non-polar parent, A's cations are shifted against its anions towards +x, and B's towards −x, and at a 90° wall both towards +z as well. A row is a line of atoms along x.", "steps": [{"band": 1, "cations_in_the_rows_that_reverse": {"Al": 3, "Sc": 1}, "barrier_upwards_and_downwards_eV": {"r²SCAN+rVV10": [0.523, 0.921], "r²SCAN": [0.537, 0.922], "PBEsol": [0.468, 0.809], "LDA": [0.48, 0.832], "HSE06": [0.519, 0.903]}}, {"band": 2, "cations_in_the_rows_that_reverse": {"Al": 3, "Sc": 1}, "barrier_upwards_and_downwards_eV": {"r²SCAN+rVV10": [1.022, 0.605], "r²SCAN": [1.025, 0.619], "PBEsol": [0.887, 0.541], "LDA": [0.917, 0.558], "HSE06": [1.008, 0.604]}}, {"band": 3, "cations_in_the_rows_that_reverse": {"Sc": 2, "Al": 2}, "barrier_upwards_and_downwards_eV": {"r²SCAN+rVV10": [0.639, 0.773], "r²SCAN": [0.656, 0.782], "PBEsol": [0.574, 0.685], "LDA": [0.595, 0.715], "HSE06": [0.638, 0.762]}}], "in_r²SCAN+rVV10": {"lattice_Å": {"a": 3.281, "c": 4.993}, "shift_between_the_domains_as_a_share_of_the_pure_host's": 0.876, "wall's_area_in_the_cell_Å2": 86.7, "pure_host's_wall_energy_mJ_per_m2": 292, "bonds_and_charges": {"about": "An ion's neighbours are the counter-ions within 1.27 times the mean of its three shortest bonds.", "in_a_single_domain": {"Sc": {"ions_by_number_of_neighbours": {"4": 40}, "shortest_mean_longest_bond_Å": [2.011, 2.079, 2.218], "least_and_most_Bader_charge": [1.86, 1.92]}, "N": {"least_and_most_Bader_charge": [-2.5, -1.81]}, "Al": {"ions_by_number_of_neighbours": {"4": 68}, "shortest_mean_longest_bond_Å": [1.851, 1.91, 2.007], "least_and_most_Bader_charge": [2.48, 2.5]}}, "within_2.9_Å_of_the_walls": {"Sc": {"ions_by_number_of_neighbours": {"4": 18}, "shortest_mean_longest_bond_Å": [2.016, 2.082, 2.281], "least_and_most_Bader_charge": [1.86, 1.92]}, "N": {"least_and_most_Bader_charge": [-2.49, -1.8]}, "Al": {"ions_by_number_of_neighbours": {"4": 30}, "shortest_mean_longest_bond_Å": [1.824, 1.907, 2.026], "least_and_most_Bader_charge": [2.48, 2.5]}}}}, "gap_on_the_k-mesh,_which_misses_Γ,_in_a_single_domain_and_with_the_walls_eV": {"r²SCAN+rVV10": [3.86, 3.78], "HSE06": [4.8, 4.68]}, "structure_in_r²SCAN+rVV10": {"about": "The atoms within 2.9 Å of the plane where the domains were joined, in Å.", "cell": [[9.986, 0.0, 0.0], [0.0, 8.681, 0.0], [-0.052, 3.041, 29.081]], "atoms": ["Sc -0.220 2.541 -2.899", "N 7.644 2.631 -2.858", "Al 2.072 4.461 -2.577", "N 0.172 4.523 -2.538", "Al 7.162 4.418 -2.525", "N 5.290 4.362 -2.604", "Al -0.375 7.948 -1.799", "N 2.732 7.875 -1.840", "Al 4.619 8.085 -1.790", "N 7.731 7.906 -1.788", "Sc 2.225 1.147 -1.444", "N 0.025 1.087 -1.400", "Sc 7.246 1.219 -1.406", "N 4.967 1.218 -1.303", "Al -0.417 5.004 -0.824", "N 2.672 5.003 -0.871", "Sc 4.784 4.967 -0.740", "N 7.593 4.994 -0.744", "Al 2.137 6.746 -0.438", "N 0.217 6.729 -0.481", "Al 7.129 6.819 -0.395", "N 5.238 6.929 -0.475", "Al 0.174 1.838 0.344", "N 2.068 1.720 0.495", "Al 5.198 1.903 0.480", "N 7.113 1.953 0.516", "Sc 2.547 3.691 0.760", "N -0.285 3.674 0.543", "Al 7.723 3.726 0.691", "N 4.651 3.647 0.870", "Sc 0.107 7.488 1.430", "N 2.358 7.401 1.467", "Sc 5.066 7.459 1.490", "N 7.308 7.474 1.403", "Al 2.741 0.622 1.829", "N -0.449 0.767 1.708", "Al 7.674 0.647 1.762", "N 4.621 0.756 1.848", "Sc 0.075 4.334 2.560", "N 2.147 4.357 2.674", "Al 5.225 4.319 2.518", "N 7.179 4.462 2.350", "Al 7.688 6.235 2.816"]}, "run_times": ["r²SCAN+rVV10 relaxation of the unit cell, with starts or steps proposed by the learned potential PET-MAD, and its Berry phases (4 atoms): 26 s on 8 vCPUs (AMD EPYC).", "r²SCAN+rVV10 relaxations and elastic bands of a clean wall in the DFT code, with starts or steps proposed by the learned potential PET-MAD (108 atoms): 710 s on 8 vCPUs (AMD EPYC).", "r²SCAN+rVV10 single points, with a search for lower electronic states (108 atoms): 142 s on 8 vCPUs (AMD EPYC).", "r²SCAN+rVV10 relaxations of the alloy's two single domains, in the DFT code, with starts or steps proposed by the learned potential PET-MAD (216 atoms): 374 s on 16 vCPUs (Intel Xeon).", "r²SCAN+rVV10 relaxations of the alloy with the wall at one place, in the DFT code, with starts or steps proposed by the learned potential PET-MAD, 5 runs (216 atoms): 232 to 693 s each on 16 vCPUs (AMD EPYC, Intel Xeon).", "r²SCAN+rVV10 elastic bands of one step of the wall, in the DFT code, with starts or steps proposed by the learned potential PET-MAD, 3 runs (216 atoms): 916 to 3,596 s each on 16 vCPUs (AMD EPYC, Intel Xeon).", "r²SCAN+rVV10 single points, with a search for lower electronic states (216 atoms): 3,944 s on 16 vCPUs (Intel Xeon).", "r²SCAN relaxation of the unit cell, with starts or steps proposed by the learned potential PET-MAD, and its Berry phases (4 atoms): 22 s on 8 vCPUs (AMD EPYC).", "r²SCAN single points, with a search for lower electronic states (216 atoms): 2,005 s on 16 vCPUs (Intel Xeon).", "PBEsol relaxation of the unit cell, with starts or steps proposed by the learned potential PET-MAD, and its Berry phases (4 atoms): 20 s on 8 vCPUs (AMD EPYC).", "PBEsol single points, with a search for lower electronic states (216 atoms): 380 s on 16 vCPUs (AMD EPYC).", "LDA relaxation of the unit cell, with starts or steps proposed by the learned potential PET-MAD, and its Berry phases (4 atoms): 17 s on 8 vCPUs (AMD EPYC).", "LDA single points, with a search for lower electronic states (216 atoms): 494 s on 16 vCPUs (Intel Xeon).", "HSE06 relaxation of the unit cell, with starts or steps proposed by the learned potential PET-MAD (4 atoms): 19 s on 8 vCPUs (AMD EPYC).", "HSE06 single points, with a search for lower electronic states (216 atoms): 11,178 s on 16 vCPUs (Intel Xeon)."]}